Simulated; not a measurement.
{"formula": "KCdIrCl6", "space_group": "P312", "property": "effective masses", "method": {"name": "r²SCAN+rVV10 without spin–orbit coupling or phonons, as the bare bands' conductivity masses, averaged over each edge's carriers at 300 K", "program": "The DFT code and BoltzTraP2 26.3.1"}, "notes": ["A carrier's mass is the harmonic mean over directions.", "The distance to the next band is the least at one k-point, among the states within 0.1 eV of the edge.", "Spin–orbit coupling on its heavy atoms can change the masses markedly.", "Coordinates of k are in the reciprocal axes of the conventional cell.", "The remaining notes are on the crystal's structure and ground state.", "In our tests on compounds of Rh, Ir, Pd, Pt or Au with oxygen or a halogen, the gap in r²SCAN+rVV10 was typically 30 to 50% narrower than HSE06's, which may itself be too wide.", "With spin–orbit coupling a gap in r²SCAN+rVV10 is usually too narrow, so it needn't be nearer the real one than the gap without."], "caution": "Some of these results are doubtful; see the notes after them.", "structure": {"cell": {"a": 6.499, "c": 6.654}, "sites": [["K", "1a", 0, 0, 0], ["Cd", "1d", "1/3", "2/3", 0.5], ["Ir", "1f", "2/3", "1/3", 0.5], ["Cl", "6l", 0.3794, 0.0325, 0.7057]], "relaxed_in": "r²SCAN+rVV10", "starting_structure": "a calculated one from the Alexandria database"}, "values": {"electron_mass_mₑ": 3.9, "electron_masses_by_direction_mₑ": {"in the ab plane": 5.3, "along c": 2.6}, "electron_density_of_states_mass_mₑ": 6.3, "effective_density_of_conduction_states_at_300_K_per_cm3": 4e+20, "conduction_bottom_at": "near k = (0.64, −0.32, 0.31)", "distance_to_the_next_conduction_band_eV": 0.1, "hole_mass_mₑ": 5.3, "hole_masses_by_direction_mₑ": {"in the ab plane": 5.5, "along c": 4.9}, "hole_density_of_states_mass_mₑ": 12, "effective_density_of_valence_states_at_300_K_per_cm3": 1.1e+21, "valence_top_at": "L", "distance_to_the_next_valence_band_eV": 0.0}, "ground_state": {"method": "r²SCAN+rVV10", "program": "dft", "energy_above_hull_meV_per_atom": 29, "magnetic_order": "none"}, "notes_on_the_results": {"notes": ["With spin–orbit coupling the valence top is at H, so the holes' masses may differ from these."], "on_the_method": {"known_error": "We have no test on bands as narrow as its electrons' and holes', whose masses depend strongly on the functional, and whose real carriers often hop as small polarons."}}, "run_times": {"this_property": ["r²SCAN+rVV10 single point with band energies, 3 runs (9 atoms, 4×4×4 k-mesh): from 7 s (bands at 1 k-point) to 14 s (bands at 44 k-points) on 4 vCPUs, summing to 32 s.", "r²SCAN+rVV10 single point with band energies, 3 runs (9 atoms, 4×4×4 k-mesh): from 11 s (bands at 245 k-points) to 21 s (bands at 320 k-points) on 16 vCPUs (AMD EPYC), summing to 45 s.", "BoltzTraP2, band interpolation and Boltzmann transport (9 atoms, 5 bands, 293 irreducible k-points): 6 s on 4 vCPUs (AMD EPYC).", "Together these used 15 vCPU-minutes."]}}